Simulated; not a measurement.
{"formula": "Ba3CrZr2O9", "space_group": "C2/m", "property": "effective masses", "method": {"name": "r²SCAN+U without spin–orbit coupling or phonons, as the bare bands' conductivity masses, averaged over each edge's carriers at 300 K", "program": "The DFT code and BoltzTraP2 26.3.1"}, "notes": ["A carrier's mass is the harmonic mean over directions.", "The distance to the next band is the least at one k-point, among the states within 0.1 eV of the edge.", "The moments are held in their order, which a real crystal may have lost at 300 K. Another order, even of nearly the same energy, can halve or double a heavy mass.", "Values are capped at 50 mₑ. A heavier mass is only rough, and the interpolation's noise can make it far too light.", "These masses can depend strongly on the U, and with the same U two codes differed by a quarter in one of our tests. Real carriers in such a crystal may hop as small polarons, which are left out.", "The remaining notes are on the crystal's structure and ground state.", "r²SCAN+U can choose the wrong magnetic order, or give one to a crystal that really has none.", "With a U, an order of the d orbitals can distort a crystal far more than it really does."], "caution": "Some of these results are doubtful; see the notes after them.", "structure": {"cell": {"a": 10.088, "b": 5.779, "c": 7.115, "beta": 90.6}, "sites": [["Ba", "2a", 0, 0, 0], ["Ba", "4i", 0.3329, 0, 0.6635], ["Cr", "2c", 0, 0, 0.5], ["Zr", "4i", 0.3328, 0, 0.1752], ["O", "2b", 0, 0.5, 0], ["O", "4e", 0.25, 0.25, 0], ["O", "4i", 0.1642, 0, 0.3407], ["O", "8j", 0.0775, 0.2366, 0.6567]], "relaxed_in": "r²SCAN+U (U = 1 eV on Cr)", "starting_structure": "a calculated one from the Alexandria database"}, "values": {"electron_mass_mₑ": 1.3, "electron_masses_by_direction_mₑ": {"along b": 0.72, "at 20° from [101]": 1.1, "along [10−1]": "over 50"}, "electron_density_of_states_mass_mₑ": 2.6, "effective_density_of_conduction_states_at_300_K_per_cm3": 1e+20, "distance_to_the_next_conduction_band_of_its_spin_eV": 1.43, "hole_mass_mₑ": 5.5, "hole_masses_by_direction_mₑ": {"along [10−1]": 4.0, "along b": 4.7, "at 19° from [101]": 12}, "hole_density_of_states_mass_mₑ": 5.0, "effective_density_of_valence_states_at_300_K_per_cm3": 2.8e+20, "distance_to_the_next_valence_band_of_its_spin_eV": 0.0}, "ground_state": {"method": "r²SCAN+U", "program": "dft", "energy_above_hull_meV_per_atom": 34, "magnetic_order": "antiferromagnetic"}, "notes_on_the_results": {"notes": ["Electrons: 0.72 mₑ along b, 1.09 at 20° from [101] and 1500 along [10−1], with a harmonic mean of 1.30. Their density-of-states mass, with all bands and valleys, is 2.57 mₑ. At the edge's own wavevector, the next band of its spin lies 1.43 eV higher. Among the states within 0.1 eV of the edge, that vertical distance is no smaller.", "HSE06 puts a band edge in another valley, so the masses may differ from these.", "The gap of these bands, 0.66 eV, is well under HSE06's, 2.13, but HSE06 can overstate the gaps of such compounds, so either may be the nearer.", "The magnetic cell is twice as large as the crystal's primitive cell. That folds the bands, so the next band can be the same one, brought from another wavevector.", "The remaining notes are on the crystal's structure and ground state.", "The crystal's relaxation began in space group P-3m1 with 15 atoms in the primitive cell, and didn't keep that symmetry.", "In our tests on oxides of tetravalent or pentavalent Cr, so narrow a gap in r²SCAN with a U was typically a quarter of HSE06's. So it may be several times too narrow, though the only one that we could set against measurement was too wide."], "on_the_method": {"known_error": "We have no test on magnets or on bands as narrow as its holes', whose masses depend strongly on the functional and the U, and whose real carriers often hop as small polarons."}}, "run_times": {"this_property": ["r²SCAN+U single point with band energies, 6 runs (30 atoms, 120 k-points, spin-polarised): from 41 s (bands at 1 k-point) to 3.5 min (bands at 320 k-points) on 16 vCPUs (AMD EPYC), summing to 11 min.", "BoltzTraP2, band interpolation and Boltzmann transport (30 atoms, 14 bands, 545 irreducible k-points): 7 s on 4 vCPUs (AMD EPYC).", "Together these used 2.9 vCPU-hours."]}}